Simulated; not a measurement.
{"formula": "Co2As2O7", "space_group": "Cm", "property": "band gap and magnetic moments under pressure", "method": {"name": "r²SCAN+U (U = 2.3 eV on Co), from cells of slightly less and more volume with the shape and atoms relaxed, at 0 K", "program": "dft", "known_error": "In our tests of r²SCAN on nine mostly stiff crystals without moments, the gap's dE/d ln V was on average 1.0 eV from the measured one and its dE/dP 7 meV per GPa, though a soft crystal's error per GPa can be many times that, and those tests say nothing of a magnet's slopes."}, "notes": ["The remaining notes are on the crystal's structure and ground state.", "In our tests on oxides, the gap in r²SCAN with a U missed measured ones by 0.5 eV on average, and was about as often too wide as too narrow.", "r²SCAN+U can choose the wrong magnetic order, or give one to a crystal that really has none."], "caution": "Some of these results are doubtful; see the notes after them.", "structure": {"cell": {"a": 6.539, "b": 8.54, "c": 4.79, "beta": 102.24}, "sites": [["Co", "4b", 0, 0.1922, 0], ["As", "2a", 0.252, 0, 0.6052], ["As", "2a", 0.7212, 0, 0.4146], ["O", "2a", 0.1162, 0, 0.2645], ["O", "2a", 0.5135, 0, 0.5775], ["O", "2a", 0.9117, 0, 0.715], ["O", "4b", 0.2248, 0.3377, 0.2201], ["O", "4b", 0.2534, 0.168, 0.7908]], "relaxed_in": "r²SCAN+U (U = 2.3 eV on Co)", "starting_structure": "a calculated one from the Materials Project"}, "values": {"gap_slope_with_pressure_meV_per_GPa": null, "gap_slope_with_log_volume_eV": null, "least_direct_gap_slope_with_log_volume_eV": null, "log_moment_slope_with_log_volume": null, "hydrostatic_bulk_modulus_GPa": null}, "ground_state": {"method": "r²SCAN+U", "program": "dft", "energy_above_hull_meV_per_atom": 19, "band_gap_eV": 2.89, "magnetic_order": "antiferromagnetic"}, "notes_on_the_results": {"notes": ["Under pressure the cell's shape doesn't follow smoothly, so the numbers that follow may be far off, and don't count as results. With 2% less and more volume (steps of 0.02 in ln V), and the shape and atoms relaxed, in the same magnetic order, the pressure changes by +3.55 and −0.10 GPa, which is a bulk modulus of 91.4 GPa. Each 1% of volume changes a by 0.88%, b by 0.18% and c by 0.13%, and the angles too. The r²SCAN+U gap changes by +1 meV when squeezed and by −185 meV when stretched. Those make no single slope. The squeezed side alone gives a dE/d ln V of −0.03 eV and the stretched side −9.26, and neither counts as a result. The least direct gap changes by 0 meV when squeezed and by −210 meV when stretched. Those make no single slope. The squeezed side alone gives a dE/d ln V of 0.01 eV and the stretched side −10.48, and neither counts as a result. The integral of the spin density's size, which is 0.53 μB per atom, changes by −0.10% when squeezed and by +0.20% when stretched, so d ln m/d ln V is 0.08.", "The remaining notes are on the crystal's structure and ground state.", "The crystal's relaxation began in space group P1 with 11 atoms in the primitive cell, and ended within 0.03 Å of the higher symmetry of space group Cm.", "Another structure of this formula, a measured one (COD 2104872) in space group P-1, lies 6 meV per atom below the crystal."]}, "run_times": {"this_property": ["r²SCAN+U relaxation in a fixed cell, 11 runs (22 atoms, 168 k-points, spin-polarised): from 51 s (1 step) to 4.6 min (9 steps) on 16 vCPUs (AMD EPYC), summing to 33 min.", "r²SCAN+U single point with band energies, 3 runs (22 atoms, 168 k-points, spin-polarised): from 53 s to 71 s (both of those: bands at 73 k-points) on 16 vCPUs (AMD EPYC), summing to 3.1 min.", "Together these used 9.6 vCPU-hours."]}}